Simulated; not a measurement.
{"formula": "SnBi2Se", "space_group": "P2_1/m", "property": "orbital make-up of the electronic states", "method": {"name": "r²SCAN+rVV10, with Löwdin's projections of the states", "program": "our DFT code", "known_error": "In our tests on 61 crystals, our DFT code and VASP agreed within 0.05 eV on a centre and 1 point on a share nine times in ten, but another choice of orbitals often changes a share by 10 to 60% of itself, and typically moves a centre by 0.1 eV, or by 0.3 for an early metal's d and 0.7 for a metal's p."}, "notes": ["Our DFT code projects the states on free atoms' orbitals, made orthogonal by Löwdin's method, and our own script averages over energy, so counts and shares are approximate.", "A shell's centre is the mean energy of the middle 80% of its filled states, over all its element's atoms, and its marks are the means around their 10% and 90% points. Its count includes its share of the bonds, so a formally empty shell has one too.", "Energies are from the Fermi level, and states are counted down to −17 eV. A shell may have gaps between its marks, so its centre is a mean and needn't be a level. Weight in a distant band can pull a mark far out, and the centre too.", "Densities of states are of both spins, and are converged to about 5%, except beside narrow peaks and in dips. Those at the Fermi level are averaged over about 0.1 eV, so beside a steep edge they take in its tail.", "The rest of the states lies in shells that aren't named, such as most elements' outer s, or in no orbital, as between the atoms.", "These states are calculated without spin–orbit coupling, which would split Bi 6p, Se 4p and Sn 5p."], "caution": "Some of these results are doubtful; see the notes after them.", "structure": {"cell": {"a": 4.536, "b": 4.391, "c": 12.486, "beta": 91.86}, "sites": [["Sn", "2e", 0.1827, 0.25, 0.1162], ["Bi", "2e", 0.7221, 0.25, 0.3524], ["Bi", "2e", 0.7726, 0.25, 0.5961], ["Se", "2e", 0.2258, 0.25, 0.8988]], "relaxed_in": "r²SCAN+rVV10", "starting_structure": "a calculated one from the Alexandria database"}, "values": {"filled_shells": {"Sn 5s": {"electrons_per_atom": 1.8, "centre_eV": -6.55, "lower_mark_eV": -9.3, "upper_mark_eV": -1.7}, "Sn 5p": {"electrons_per_atom": 1.8, "centre_eV": null, "lower_mark_eV": null, "upper_mark_eV": -1.7}, "Bi 6s": {"electrons_per_atom": 1.9, "centre_eV": -10.95, "lower_mark_eV": -13.0, "upper_mark_eV": -6.4}, "Bi 6p": {"electrons_per_atom": 3.1, "centre_eV": -2.81, "lower_mark_eV": -7.6, "upper_mark_eV": -0.8}, "Se 4p": {"electrons_per_atom": 4.5, "centre_eV": -3.33, "lower_mark_eV": -6.5, "upper_mark_eV": -1.5}}, "states_at_the_fermi_level_per_eV_per_atom": 0.2, "mean_states_per_eV_per_atom_in_ranges_from_the_fermi_level": {"−1.5 to 0 eV": 0.37, "−0.3 to 0 eV": 0.18, "0 to 0.3 eV": 0.24, "0 to 1.5 eV": 0.43}, "shares_at_the_fermi_level_percent": {"Bi 6p": 79, "Sn 5p": 8, "Bi 6s": 5, "Se 4p": 3, "Sn 5s": 2, "the rest": 3}, "states_at_the_fermi_level_per_eV_per_atom_of_its_element": {"Sn 5s": 0.012, "Sn 5p": 0.066, "Bi 6s": 0.02, "Bi 6p": 0.31, "Se 4p": 0.024}}, "ground_state": {"method": "r²SCAN+rVV10", "program": "our DFT code", "energy_above_hull_meV_per_atom": 85, "magnetic_order": "none"}, "notes_on_the_results": {"notes": ["Part of Sn 5p lies far down, among the s bands, which pull its lower mark down to −12.2 eV, and can pull its centre too, which comes out at −4.23 eV, so neither is given as a value.", "Averaged over about 0.1 eV, the curve that gives the ranges' means has 0.106 at its own Fermi level, so the figures at the Fermi level depend much on how the states are smeared and sampled.", "Within 1.5 eV of the Fermi level the density of states, per eV and atom and averaged over about 0.1 eV, is highest (0.69) at −1.40 eV. Within 1.5 eV of the Fermi level it is lowest (0.11) at the Fermi level."]}, "run_times": {"this_property": ["Our DFT code, r²SCAN+rVV10 single point with density of states (8 atoms, 192 k-points, 1,350-point k-mesh for the density of states): 36 s on 16 vCPUs (AMD EPYC)."]}}